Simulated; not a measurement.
{"material": "amorphous SiO₂/largely crystalline HfO₂ with an oxide layer of 75% Be and 25% Tb", "family": "dipole layers between amorphous silica and largely crystalline hafnia", "design": {"dopant": "Be", "codopant": "Tb", "share": 25}, "added_cations_1e14_per_cm2": {"Be": 5.44, "Tb": 1.81}, "method": "Learned potentials made this structure. NEP89 quenched the two films, and PET-MAD relaxed them, and then, with every mass set to 25 u, melted the middle of the stack at 5000 K, held it at 3200 K for 4.5 ps, cooled it to 1400 K in 9 ps and then to 100 K, and relaxed it. r²SCAN in our DFT code at 500 eV (PAW, Γ point, dipole correction) then relaxed it for up to 12 steps, towards 0.12 eV/Å. Atoms tagged 0 stayed where the potentials put them, and those tagged 2 moved as one body. The undoped stacks' and crystalline oxides' values were calculated beforehand in our DFT code, with the same PAW files. A threshold shift is the vacuum step of a blank, which is the same stack with a layer of HfO₂, less this stack's. The learned potential is poor for open 4f shells, so it melted Y in place of Tb, and only the DFT relaxation tells the two apart. There Tb is trivalent, with its 4f electrons held in the core, so their levels are left out of the gap.", "check_against_measurements": "This method missed its check: for six elements, differences between mean shifts were 0.32 V off, where 0.25 was allowed and predicting no change gives 0.44. That supports a large change's direction, and not its size. The other quantities are unchecked. No measured shift was compared for Be. No measured shift was compared for Tb.", "limits": "There is no silicon channel, gate metal or fixed charge, and the layer was put at the interface by hand. The potentials have no explicit long-range electrostatics. PET-MAD's energies favour large dipoles more than r²SCAN's do, so it probably exaggerates differences between layers. The slab's free faces can set its gap. The melt's height is fixed by an assumed volume for each oxide, which the added thickness mostly repeats.", "note": "This is one small glass. Its step scatters from glass to glass by 0.6 to 1.2 V, depending on the layer, so only the mean of many is a prediction. A state's shares are as our DFT code divides it among the atoms, and another division would give other shares.", "caution": "Some of these results are doubtful; see the notes after them.", "zero_of_the_shifts": "The blank only adds HfO₂ to HfO₂, which should shift nothing, yet its vacuum step lies 0.26 ± 0.05 V from that of the stack with no layer, for an unknown cause. So the zero of these shifts is unsure by about that much, and those from the blank were mostly more negative than the measured ones. This layer's mean shift is negative from the blank and positive from the stack with no layer, so the calculation doesn't show which way it moves a threshold.", "threshold_shift_of_all_cells_V": {"mean": -0.131, "standard_error": 0.073, "cells": 128, "mean_from_the_stack_with_no_layer": 0.133}, "r2SCAN": {"vacuum_step_hafnia_less_silica_eV": -0.449, "slab_gap_eV": 3.823, "highest_filled_state_shares": {"O": 0.96, "Si": 0.0, "Hf": 0.04, "Be": 0.0, "Tb": 0.0}, "lowest_empty_state_shares": {"O": 0.4, "Si": 0.01, "Hf": 0.56, "Be": 0.02, "Tb": 0.01}, "threshold_shift_V": -1.191, "largest_force_left_eV_per_angstrom": 0.08, "dopants": {"Be": {"effective_coordination_number": 3.37, "oxygen_bond_angstrom": 1.606, "share_of_its_oxygens_on_Si": 0.28, "share_of_its_oxygens_on_Hf": 0.89}, "Tb": {"effective_coordination_number": 5.58, "oxygen_bond_angstrom": 2.281, "share_of_its_oxygens_on_Si": 0.54, "share_of_its_oxygens_on_Hf": 0.77}}, "Si_O_Si_bridges": 42, "oxygens_on_one_Si": 13, "O_O_bonds": 0}, "HSE06_on_that_structure": {"vacuum_step_hafnia_less_silica_eV": -0.483, "slab_gap_eV": 4.896}, "structure_from_the_learned_potentials": {"cell_angstrom": [10.5, 10.5, 28.0], "elements": "O O Si O Si O Si O O O O Si O Si O O Si O O O O O O Si O O O O Si O O O Si Si Si O O Si O O Si O Si O O Si Si O O Si O Si Si O Si Si O O O O O O O O O O O Si O O Si Si O O Hf Hf O O O Hf Hf O O O O Hf Hf O Hf O Hf Hf O O O O O O O Hf Hf O O O O O O O O O Hf Hf O O O Hf Hf O O Hf O Hf O O O O Hf O Hf Hf O Hf Hf O O O O O Hf O Hf O O O O Be O O Be Tb Be Be O Be O O Tb O O Be O", "tags": "00001100111011010101000000110000100001011011001110101111010001100100101011122122111212212221211121221111211112211212122221222111222112221212122111111111111111111", "positions_angstrom": [[2.664, 7.051, 7.446], [5.564, 3.476, 7.917], [6.219, 0.589, 6.947], [2.446, 10.055, 8.857], [5.41, 4.038, 11.689], [9.774, 0.187, 9.241], [6.163, 3.412, 6.417], [1.375, 8.033, 5.413], [4.915, 8.317, 11.677], [6.686, 6.833, 10.06], [9.246, 8.465, 12.025], [8.824, 4.387, 7.235], [5.204, 5.651, 11.786], [3.047, 3.339, 13.52], [7.292, 1.156, 8.059], [1.962, 3.636, 12.334], [5.41, 6.345, 5.923], [4.021, 7.025, 9.806], [6.736, 7.254, 5.614], [0.831, 6.902, 11.82], [0.376, 8.959, 7.665], [8.032, 5.595, 7.915], [9.531, 3.603, 8.475], [0.558, 3.048, 8.497], [3.46, 4.846, 8.496], [6.916, 9.828, 6.213], [2.626, 1.965, 14.244], [7.426, 9.844, 10.129], [0.179, 8.973, 6.066], [4.008, 6.889, 5.229], [3.392, 2.081, 8.518], [5.607, 4.732, 5.6], [0.837, 2.726, 11.594], [7.649, 8.38, 6.405], [3.836, 6.4, 8.373], [9.908, 4.815, 6.094], [5.872, 1.86, 5.95], [9.524, 8.181, 13.663], [5.21, 6.528, 7.522], [0.671, 8.846, 10.254], [8.305, 2.696, 11.871], [7.77, 8.082, 8.015], [5.259, 7.0, 10.848], [9.312, 6.899, 9.873], [9.162, 8.438, 5.767], [3.307, 0.58, 7.895], [7.924, 6.829, 9.002], [4.649, 7.604, 14.162], [9.809, 3.306, 11.805], [0.934, 4.253, 5.989], [1.055, 1.186, 12.131], [4.21, 3.451, 8.781], [8.156, 0.541, 9.359], [4.077, 10.29, 14.236], [0.713, 9.816, 8.978], [4.449, 8.939, 13.178], [0.987, 2.714, 5.367], [4.76, 3.45, 10.33], [1.383, 4.032, 7.518], [1.86, 5.415, 5.356], [4.829, 0.07, 7.643], [1.102, 2.873, 9.991], [8.105, 1.661, 10.626], [2.594, 0.757, 6.44], [7.766, 3.491, 6.435], [7.019, 3.704, 11.864], [0.278, 0.039, 5.56], [2.464, 6.873, 5.826], [10.149, 3.889, 14.715], [0.528, 1.597, 7.749], [10.273, 7.682, 10.913], [1.073, 1.298, 6.219], [8.59, 6.908, 14.044], [0.002, 2.525, 16.817], [6.28, 6.378, 17.571], [2.475, 8.656, 22.35], [1.004, 8.659, 20.956], [2.189, 3.942, 17.819], [8.975, 8.667, 20.749], [2.477, 1.654, 22.349], [6.666, 10.48, 17.672], [2.266, 9.054, 17.528], [6.27, 6.04, 15.356], [1.329, 10.407, 22.771], [10.364, 5.654, 16.777], [2.476, 5.152, 22.347], [10.392, 3.405, 21.234], [0.166, 0.469, 14.814], [7.729, 5.158, 22.334], [3.774, 6.905, 22.72], [5.139, 6.906, 21.244], [6.174, 3.09, 17.368], [3.772, 10.405, 22.725], [2.487, 6.755, 18.752], [5.124, 6.773, 19.163], [10.058, 8.685, 16.463], [8.976, 1.656, 20.752], [7.682, 3.239, 15.878], [1.007, 5.155, 20.951], [5.136, 10.406, 21.247], [3.538, 4.959, 18.715], [7.807, 7.343, 16.65], [8.731, 0.604, 16.528], [2.938, 4.466, 14.697], [3.721, 8.66, 20.764], [7.541, 4.864, 18.116], [7.98, 9.162, 18.32], [5.048, 3.512, 19.06], [7.378, 1.806, 18.362], [6.251, 8.657, 20.951], [5.14, 3.405, 21.244], [1.83, 0.228, 13.719], [4.838, 4.905, 17.01], [6.253, 1.654, 20.957], [9.76, 3.495, 19.157], [10.394, 6.906, 21.233], [3.767, 8.436, 18.564], [9.026, 6.91, 22.702], [6.583, 10.404, 22.769], [7.728, 8.658, 22.336], [8.979, 5.158, 20.749], [6.773, 8.035, 14.849], [1.329, 3.406, 22.771], [9.024, 10.409, 22.712], [3.725, 1.653, 20.763], [9.954, 7.581, 18.74], [0.996, 7.515, 17.366], [5.42, 1.453, 16.452], [7.73, 1.655, 22.34], [10.391, 10.409, 21.237], [3.773, 3.402, 22.72], [4.062, 6.141, 15.428], [9.454, 1.646, 18.387], [6.253, 5.158, 20.95], [6.584, 3.41, 22.765], [1.331, 6.904, 22.765], [5.135, 10.002, 18.857], [9.024, 3.408, 22.705], [1.137, 4.287, 16.176], [3.725, 5.152, 20.764], [9.288, 2.106, 15.163], [1.007, 1.657, 20.955], [6.585, 6.908, 22.764], [6.126, 9.634, 15.924], [8.602, 9.356, 14.358], [9.646, 9.986, 15.701], [8.28, 1.737, 13.211], [2.745, 8.957, 12.808], [5.076, 0.252, 15.4], [7.753, 10.21, 12.199], [1.561, 7.912, 12.738], [9.277, 9.004, 19.24], [2.204, 6.365, 16.08], [8.896, 8.169, 17.419], [0.601, 8.41, 13.876], [4.575, 3.384, 12.934], [8.575, 5.277, 15.582], [4.672, 7.558, 16.863], [6.174, 9.338, 13.341], [8.709, 4.61, 19.214], [10.128, 10.414, 19.141]]}, "structure_after_r2SCAN": {"cell_angstrom": [10.5, 10.5, 28.0], "elements": "O O Si O Si O Si O O O O Si O Si O O Si O O O O O O Si O O O O Si O O O Si Si Si O O Si O O Si O Si O O Si Si O O Si O Si Si O Si Si O O O O O O O O O O O Si O O Si Si O O Hf Hf O O O Hf Hf O O O O Hf Hf O Hf O Hf Hf O O O O O O O Hf Hf O O O O O O O O O Hf Hf O O O Hf Hf O O Hf O Hf O O O O Hf O Hf Hf O Hf Hf O O O O O Hf O Hf O O O O Be O O Be Tb Be Be O Be O O Tb O O Be O", "tags": "00001100111011010101000000110000100001011011001110101111010001100100101011122122111212212221211121221111211112211212122221222111222112221212122111111111111111111", "positions_angstrom": [[2.664, 7.051, 7.446], [5.564, 3.476, 7.917], [6.219, 0.589, 6.947], [2.446, 10.055, 8.857], [5.418, 4.013, 11.679], [9.782, 0.192, 9.236], [6.163, 3.412, 6.417], [1.375, 8.033, 5.413], [4.957, 8.291, 11.672], [6.692, 6.798, 10.048], [9.248, 8.427, 12.003], [8.824, 4.387, 7.235], [5.204, 5.622, 11.769], [3.055, 3.275, 13.493], [7.292, 1.156, 8.059], [1.977, 3.59, 12.308], [5.41, 6.345, 5.923], [4.025, 7.02, 9.806], [6.736, 7.254, 5.614], [0.844, 6.867, 11.782], [0.376, 8.959, 7.665], [8.032, 5.595, 7.915], [9.531, 3.603, 8.475], [0.558, 3.048, 8.497], [3.46, 4.846, 8.496], [6.916, 9.828, 6.213], [2.633, 1.889, 14.183], [7.434, 9.83, 10.106], [0.179, 8.973, 6.066], [4.008, 6.889, 5.229], [3.392, 2.081, 8.518], [5.607, 4.732, 5.6], [0.836, 2.691, 11.58], [7.649, 8.38, 6.405], [3.836, 6.4, 8.373], [9.908, 4.815, 6.094], [5.872, 1.86, 5.95], [9.53, 8.133, 13.639], [5.21, 6.528, 7.522], [0.668, 8.838, 10.248], [8.317, 2.68, 11.85], [7.77, 8.082, 8.015], [5.27, 6.974, 10.841], [9.324, 6.884, 9.848], [9.162, 8.438, 5.767], [3.307, 0.58, 7.895], [7.929, 6.825, 8.998], [4.662, 7.543, 14.134], [9.815, 3.296, 11.773], [0.934, 4.253, 5.989], [1.02, 1.149, 12.108], [4.21, 3.451, 8.781], [8.162, 0.534, 9.353], [4.054, 10.207, 14.254], [0.714, 9.813, 8.981], [4.45, 8.893, 13.177], [0.987, 2.714, 5.367], [4.768, 3.426, 10.322], [1.383, 4.032, 7.518], [1.86, 5.415, 5.356], [4.829, 0.07, 7.643], [1.11, 2.85, 9.98], [8.102, 1.658, 10.601], [2.594, 0.757, 6.44], [7.766, 3.491, 6.435], [7.026, 3.686, 11.847], [0.278, 0.039, 5.56], [2.464, 6.873, 5.826], [10.164, 3.81, 14.678], [0.528, 1.597, 7.749], [10.28, 7.659, 10.896], [1.073, 1.298, 6.219], [8.607, 6.85, 14.0], [0.003, 2.451, 16.786], [6.286, 6.304, 17.533], [2.455, 8.537, 22.314], [0.984, 8.54, 20.921], [2.229, 3.86, 17.75], [8.955, 8.548, 20.714], [2.457, 1.535, 22.314], [6.661, 10.386, 17.656], [2.26, 8.972, 17.503], [6.274, 5.984, 15.32], [1.309, 10.288, 22.735], [10.38, 5.569, 16.758], [2.456, 5.033, 22.312], [10.372, 3.286, 21.199], [0.171, 0.408, 14.785], [7.709, 5.039, 22.298], [3.754, 6.786, 22.684], [5.119, 6.788, 21.209], [6.167, 2.993, 17.336], [3.752, 10.286, 22.689], [2.469, 6.66, 18.707], [5.113, 6.655, 19.124], [10.062, 8.602, 16.404], [8.956, 1.538, 20.716], [7.68, 3.157, 15.844], [0.987, 5.036, 20.916], [5.116, 10.287, 21.211], [3.557, 4.872, 18.677], [7.813, 7.274, 16.594], [8.74, 0.521, 16.505], [2.943, 4.386, 14.677], [3.701, 8.541, 20.728], [7.55, 4.789, 18.076], [7.967, 9.06, 18.283], [5.041, 3.41, 19.02], [7.376, 1.714, 18.329], [6.231, 8.538, 20.915], [5.12, 3.286, 21.208], [1.818, 0.158, 13.691], [4.862, 4.824, 16.962], [6.233, 1.536, 20.922], [9.745, 3.386, 19.115], [10.374, 6.788, 21.197], [3.753, 8.34, 18.535], [9.006, 6.791, 22.667], [6.563, 10.285, 22.733], [7.708, 8.539, 22.3], [8.959, 5.039, 20.714], [6.781, 7.972, 14.815], [1.309, 3.288, 22.735], [9.004, 10.29, 22.677], [3.705, 1.534, 20.728], [9.925, 7.485, 18.676], [0.998, 7.427, 17.334], [5.416, 1.364, 16.424], [7.71, 1.536, 22.304], [10.371, 10.29, 21.201], [3.753, 3.283, 22.684], [4.061, 6.075, 15.398], [9.456, 1.534, 18.365], [6.233, 5.039, 20.914], [6.564, 3.291, 22.73], [1.311, 6.785, 22.73], [5.134, 9.892, 18.829], [9.004, 3.289, 22.67], [1.146, 4.207, 16.138], [3.705, 5.033, 20.728], [9.291, 2.042, 15.156], [0.987, 1.538, 20.919], [6.565, 6.789, 22.728], [6.102, 9.525, 15.927], [8.602, 9.303, 14.331], [9.661, 9.926, 15.679], [8.298, 1.715, 13.18], [2.762, 8.904, 12.757], [5.072, 0.157, 15.407], [7.749, 10.189, 12.193], [1.574, 7.868, 12.703], [9.255, 8.893, 19.214], [2.195, 6.311, 16.012], [8.909, 8.082, 17.372], [0.611, 8.386, 13.824], [4.587, 3.338, 12.914], [8.578, 5.208, 15.559], [4.65, 7.456, 16.842], [6.162, 9.334, 13.351], [8.711, 4.516, 19.175], [10.108, 10.292, 19.106]]}, "notes_on_the_results": {"known_limit": "Where our DFT code holds a lanthanide's 4f shell in the core, it uses pslibrary's PAW files with an added f projector. That projector was set by agreement with VASP, so a repeat in VASP isn't wholly independent. "}, "run_times": ["melt and quench of 2 cells with the learned potential PET-MAD, 64 runs (161 atoms): 2,638 to 6,477 s each on 4 vCPUs (AMD EPYC, Intel Xeon).", "r²SCAN relaxation in our DFT code, 128 runs (161 atoms): 132 to 972 s each on 16 vCPUs (AMD EPYC, Intel Xeon).", "HSE06 single point in our DFT code, 4 runs (161 atoms): 801 to 875 s each on 16 vCPUs (AMD EPYC, Intel Xeon)."]}